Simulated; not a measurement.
{"formula": "TlAgB2Cl8", "space_group": "R-3", "property": "band gap", "method": {"name": "HSE06, without phonons or spin–orbit coupling, but for the values that name the coupling", "program": "dft", "known_error": "In our tests on ten halides of Tl or Pb, HSE06 without spin–orbit coupling missed the measured gap by 0.3 eV on average, either way."}, "notes": ["The change that spin–orbit coupling makes to the gap is from HSE06 made self-consistent with it.", "In our tests on five halides of Tl or Pb, HSE06's gap with the coupling was 0.4 to 1.0 eV narrower than the measured one.", "Coordinates of k are in the reciprocal axes of the conventional cell."], "values": {"band_gap_eV": 5.57, "gap_type": "indirect", "valence_top_at": "zone-boundary point k = (0, 0.5, 1)", "conduction_bottom_at": "zone-boundary point k = (0, 0, 1.5)", "least_direct_gap_eV": 5.78, "least_direct_gap_at": "zone-boundary point k = (0, 0, 1.5)", "band_gap_with_spin_orbit_eV": 5.26, "least_direct_gap_with_spin_orbit_eV": 5.46}, "structure": {"cell": {"a": 5.979, "c": 26.042}, "sites": [["Tl", "3a", 0, 0, 0], ["Ag", "3b", 0, 0, 0.5], ["B", "6c", 0, 0, 0.2527], ["Cl", "6c", 0, 0, 0.3237], ["Cl", "18f", 0.0233, 0.3056, 0.7708]], "relaxed_in": "r²SCAN+rVV10", "starting_structure": "a calculated one from the Alexandria database"}, "ground_state": {"method": "r²SCAN+rVV10", "program": "dft", "energy_above_hull_meV_per_atom": 4, "band_gap_eV": 4.55, "band_gap_with_spin_orbit_eV": 4.23, "magnetic_order": "none"}, "run_times": {"this_property": ["HSE06 single point with band energies, 2 runs (12 atoms): 11 s (25 k-points, bands at 4 k-points) and 16 s (16 k-points, bands at 1 k-point) on 16 vCPUs (Intel Xeon).", "HSE06+SOC single point with band energies (12 atoms, 16 k-points, bands at 1 k-point): 96 s on 16 vCPUs (Intel Xeon).", "Together these used 33 vCPU-minutes."]}}